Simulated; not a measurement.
{"formula": "Mn3B4", "space_group": "Immm", "property": "dilute substitutional solute", "of": {"solute": "Cu"}, "method": {"name": "r²SCAN supercell, relaxed in a fixed cell and corrected for its strain", "program": "dft", "known_error": "In pure non-magnetic metals, plain r²SCAN missed 22 measured heats of solution by 0.13 eV on average and up to 0.5, 32 changes of volume by 0.6 Å³ and up to 3.8, with transition metals' the worst, and 18 bindings with a vacancy by 0.07 eV and up to 0.2, and all three heats at saturation were 0.3 to 0.7 eV too high; no compound was checked; no magnet was checked in this functional."}, "notes": ["One atom of Cu took the place of one of Mn or B in a ferromagnetic supercell of 91 atoms that repeats every 9.9 Å, and the atoms were relaxed in the fixed cell. Each of four unlike sites was calculated.", "An element's sites are numbered in the order in which the structure lists them.", "The remaining notes are on the crystal's structure and ground state.", "r²SCAN can give a metal moments that are too large, or that the real one lacks, and can choose the wrong order."], "values": {"replaces": "Mn", "site": ["Mn", "4j", 0.5, 0, 0.1874], "heat_of_solution_from_its_element_eV": 1.07, "chemical_potential_of_the_replaced_atom_for_that_heat_from_its_element_eV": -0.86, "heat_of_solution_at_saturation_eV": 1.07, "change_of_volume_Å3_per_solute_atom": -0.2}, "structure": {"cell": {"a": 2.943, "b": 3.004, "c": 12.876}, "sites": [["Mn", "2a", 0, 0, 0], ["Mn", "4j", 0.5, 0, 0.1874], ["B", "4i", 0, 0, 0.4334], ["B", "4j", 0.5, 0, 0.3585]], "relaxed_in": "r²SCAN", "starting_structure": "a calculated one from the Materials Project"}, "ground_state": {"method": "r²SCAN", "program": "dft", "energy_above_hull_meV_per_atom": 20, "magnetic_order": "ferromagnetic"}, "notes_on_the_results": {"notes": ["Its heat of solution on Mn2 is 1.07 eV, counted from fcc Cu (space group Fm-3m). That is for the growth of the host that favours the solute most, with a chemical potential, counted from the element at 0 K, of −0.86 eV for Mn, in equilibrium with solid MnB₄ from the Materials Project and solid MnB from the Materials Project. The heat would be 1.71 eV on Mn1, 2.82 eV on B1 and 2.84 eV on B2, in the growth that favours each. None of the compounds of Cu that were calculated would form first in that growth, so the heat at saturation is the same. The higher the heat at saturation, the less dissolves.", "With the Cu on Mn2, relaxing moves the nearest atoms: 7 B by 0.03 Å outwards on average. The Cu ends 0.03 Å off the site, and as nearest neighbours has 7 B at 2.20 to 2.23 Å. By the cell's stress and the host's bulk modulus, each atom of Cu would hardly change the crystal's volume, by −0.2 Å³. The Cu has next to no moment. It changes the crystal's net moment by −3.23 μB.", "On Mn1 the Cu would change the volume by +0.5 Å³, has next to no moment, and has 12 B at 2.30 to 2.39 Å. On B1 it would change the volume by +8.7 Å³, has next to no moment, and has 3 B at 1.86 to 1.93 Å. On B2 it would change the volume by +8.8 Å³, has a moment of 0.10 μB along the host's, and has 2 B at 1.90 Å.", "No site between the atoms was calculated. Each cell was relaxed again after the Cu had been pushed 0.3 Å off its place, so that no symmetry could hold it. That gained no more than 0.02 eV. A lower form may still have been missed. Zero-point motion and the entropy of vibrations are left out."]}, "run_times": {"this_property": ["Choice of a supercell: 2 s on 16 vCPUs (AMD EPYC).", "r²SCAN single point (7 atoms, 2,496 k-points, spin-polarised): 42 s on 16 vCPUs (AMD EPYC).", "r²SCAN single point, 14 runs (spin-polarised): from 35 s (7 atoms, 2,496 k-points) to 7.0 min (91 atoms, 192 k-points) on 16 vCPUs (AMD EPYC), summing to 38 min.", "r²SCAN relaxation in a fixed cell, 12 runs (91 atoms, 3×3×3 k-mesh, spin-polarised): from 49 s (4 steps) to 3.7 min (6 steps) on 16 vCPUs (AMD EPYC), summing to 26 min.", "Together these used 17 vCPU-hours.", "Its runs, timed or not, include those on the perfect crystal, but not any shared ones behind its elements' energies and its competing phases."]}}